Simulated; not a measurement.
{"formula": "Cr2GaC", "space_group": "P6_3/mmc", "property": "dilute substitutional solute", "of": {"solute": "O", "on_the_site_of": "C"}, "method": {"name": "r²SCAN supercell, relaxed in a fixed cell and corrected for its strain", "program": "dft", "known_error": "In pure non-magnetic metals, plain r²SCAN missed 22 measured heats of solution by 0.13 eV on average and up to 0.5, 32 changes of volume by 0.6 Å³ and up to 3.8, with transition metals' the worst, and 18 bindings with a vacancy by 0.07 eV and up to 0.2, and all three heats at saturation were 0.3 to 0.7 eV too high; no compound was checked; no magnet was checked in this functional."}, "notes": ["One atom of O took the place of one of C in an antiferromagnetic supercell of 96 atoms that repeats every 10.3 Å, and the atoms were relaxed in the fixed cell.", "The remaining notes are on the crystal's structure and ground state.", "r²SCAN can give a metal moments that are too large, or that the real one lacks, and can choose the wrong order."], "structure": {"cell": {"a": 2.963, "c": 12.474}, "sites": [["Cr", "4f", "1/3", "2/3", 0.5834], ["Ga", "2c", "1/3", "2/3", 0.25], ["C", "2a", 0, 0, 0]], "relaxed_in": "r²SCAN", "starting_structure": "a calculated one from the Materials Project"}, "values": {"replaces": "C", "heat_of_solution_from_its_element_eV": -2.44, "chemical_potential_of_the_replaced_atom_for_that_heat_from_its_element_eV": -0.15, "heat_of_solution_at_saturation_eV": 1.61, "change_of_volume_Å3_per_solute_atom": 0.9}, "ground_state": {"method": "r²SCAN", "program": "dft", "energy_above_hull_meV_per_atom": 0, "magnetic_order": "antiferromagnetic"}, "notes_on_the_results": {"notes": ["Its heat of solution on C is −2.44 eV, counted from O₂ molecules, so dissolving it gives off heat. That is for the growth of the host that favours the solute most, with a chemical potential, counted from the element at 0 K, of −0.15 eV for C, in equilibrium with solid Cr₄Ga from Alexandria and solid CrGa (structure by analogy). At saturation the heat on C is 1.61 eV, with chemical potentials, counted from the elements at 0 K, of −4.05 eV for O and −0.15 eV for C, in equilibrium with solid Cr₄Ga from Alexandria, solid CrGa (structure by analogy) and solid Cr₂O₃ from the Materials Project. That heat depends on how stable solid Cr₄Ga and solid CrGa really are, for which only a predicted structure was used. The higher the heat at saturation, the less dissolves there. The other elements' sites weren't calculated, and may be cheaper.", "Relaxing moves the nearest atoms: 6 Cr by 0.04 Å outwards. The O stays on the site, and as nearest neighbours has 6 Cr at 2.04 Å. By the cell's stress and the host's bulk modulus, each atom of O would swell the crystal by 0.9 Å³, or 8% of a mean atom's volume. The O has next to no moment.", "No site between the atoms was calculated. The cell was relaxed again after the O had been pushed 0.3 Å off its place, so that no symmetry could hold it. That gained no more than 0.02 eV. A lower form may still have been missed. Zero-point motion and the entropy of vibrations are left out."]}, "run_times": {"this_property": ["Choice of a supercell: 1 s on 16 vCPUs (AMD EPYC).", "r²SCAN single point, 4 runs (spin-polarised): from 16 s (8 atoms, 2,160 k-points) to 6.0 min (96 atoms, 180 k-points) on 16 vCPUs (AMD EPYC), summing to 6.9 min.", "r²SCAN relaxation in a fixed cell, 3 runs (96 atoms, 3×3×3 k-mesh, spin-polarised): from 2.8 min (4 steps) to 8.6 min (5 steps) on 16 vCPUs (AMD EPYC), summing to 14 min.", "Together these used 5.6 vCPU-hours.", "Its runs, timed or not, include those on the perfect crystal, but not any shared ones behind its elements' energies and its competing phases."]}}